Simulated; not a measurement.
{"formula": "NiGa2MoO6", "space_group": "C2/c", "property": "altermagnetism and spin splitting", "method": {"name": "r²SCAN+U (U = 2.4 eV on Ni and 2.7 eV on Mo)", "program": "dft", "known_error": "Its classing of a given order agreed with a second analysis for all 137 antiferromagnets in our tests, so it is as sure as the calculated order and structure."}, "notes": ["These values belong to the calculated collinear order, which may well not be the real one, and another order would have others.", "The remaining notes are on the crystal's structure and ground state.", "The gap in r²SCAN+U may be too narrow, but a U on Mo or W can also open a gap in a crystal that is really a metal.", "r²SCAN+U can choose the wrong magnetic order, or give one to a crystal that really has none."], "caution": "The crystal's structure or ground state is in some doubt; see the notes after the results.", "values": {"is_altermagnet": false, "largest_spin_moment_within_a_sphere_μB": 1.7}, "structure": {"cell": {"a": 9.694, "b": 8.983, "c": 5.239, "beta": 100.25}, "sites": [["Ni", "4e", 0, 0.0857, 0.25], ["Ga", "8f", 0.1931, 0.4062, 0.3062], ["Mo", "4e", 0, 0.7346, 0.25], ["O", "8f", 0.1101, 0.2534, 0.1059], ["O", "8f", 0.1136, 0.0927, 0.6258], ["O", "8f", 0.1353, 0.4196, 0.6254]], "relaxed_in": "r²SCAN+U (U = 2.4 eV on Ni and 2.7 eV on Mo)", "starting_structure": "a calculated one from the Alexandria database"}, "ground_state": {"method": "r²SCAN+U", "program": "dft", "energy_above_hull_meV_per_atom": 62, "magnetic_order": "antiferromagnetic", "kind_of_order_is_decided_in_this_method": false}, "notes_on_the_results": {"notes": ["In the calculated order, spins are opposed in half of the Ni–Ni pairs at 3.04 Å and in half of the Mo–Ni pairs at 3.08 Å. The real crystal's pattern can be another.", "It isn't an altermagnet, since a translation takes one spin's atoms to the other's, which makes the two spins' bands the same at every k-point. None of the orders that were searched is one.", "The remaining notes are on the crystal's structure and ground state.", "The magnetic order is undecided, since the lowest states are too close to rank with confidence.", "In rougher runs, whose k-points may differ, another magnetic order lies only 0.7 meV per Ni or Mo atom above the one that is given, and has a gap in r²SCAN+U that is about 0.3 eV narrower.", "In its magnetic order, a distortion strains the crystal by up to 0.3% and shifts atoms by up to 0.01 Å, which is averaged out in the structure that is given."]}}